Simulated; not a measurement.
{"formula": "FeThCl6", "space_group": "C2/c", "property": "magnetic ground state among collinear orders", "method": {"name": "r²SCAN+U+rVV10 (U = 2.5 eV on Fe)", "program": "dft", "known_error": "On oxides and halides with a U in our tests, it told rightly whether a magnet has a net moment or is an antiferromagnet in 158 of 184, missed measured ordered moments by 0.3 μB on average, and gave an order to 10 of 11 that really have none. Its competing phases and elements may have used any of our builds. Put on one zero, their energies agreed within 0.13 meV per atom in nine of ten, but about one magnetic run in fifty ended in another state."}, "notes": ["The moments are spins alone, and a site's is that within a sphere whose radius is about 0.4 of its atom's shortest bond.", "A label such as Cl1 counts that element's sites, in the structure's order.", "The values with spin–orbit coupling rest on a further run, with no atom moved and the spins started along c. All the others leave it out.", "The crystal's structure is within 0.1 Å of space group P-31c.", "In our tests on five chlorides and bromides, the gap in r²SCAN with a U was up to 1.5 eV too narrow.", "With a U, an order of the d orbitals can distort a crystal far more than it really does."], "caution": "Some of these results are doubtful; see the notes after them.", "structure": {"cell": {"a": 6.602, "b": 11.373, "c": 11.937, "beta": 90.33}, "sites": [["Fe", "4e", 0, 0.0009, 0.25], ["Th", "4e", 0, 0.663, 0.25], ["Cl", "8f", 0.1494, 0.1555, 0.6302], ["Cl", "8f", 0.1533, 0.1546, 0.1291], ["Cl", "8f", 0.1902, 0.4976, 0.6246]], "relaxed_in": "r²SCAN+U+rVV10 (U = 2.5 eV on Fe)", "starting_structure": "a calculated one, made by putting other elements into a structure from the Materials Project or the Crystallography Open Database and relaxing it with the learned potential PET-OMat"}, "values": {"magnetic_order": "antiferromagnetic", "kind_of_order_is_decided_in_this_method": false, "net_moment_μB_per_formula_unit": 0.0, "site_moments_μB": {"Fe": [3.62, -3.62], "Cl1": [0.03, -0.03], "Cl2": [0.03, -0.03]}, "with_spin_orbit": {"sizes_of_spin_moments_μB": {"Fe": 3.62}}, "without_it_on_the_same_k_points": {"sizes_of_spin_moments_μB": {"Fe": 3.62}}, "list_of_orders": [{"order": "the ground state's order (spins opposed in all of the Fe–Fe pairs at 5.97 Å and none at 6.58 Å)", "energy_meV_per_magnetic_atom": -0.4}, {"order": "spins opposed in none of the Fe–Fe pairs at 5.97 Å and half at 6.58 Å", "energy_meV_per_magnetic_atom": -0.3}, {"order": "spins opposed in half of the Fe–Fe pairs at 5.97 Å and half at 6.58 Å", "energy_meV_per_magnetic_atom": -0.3}, {"order": "spins opposed in all of the Fe–Fe pairs at 5.97 Å and half at 6.58 Å", "energy_meV_per_magnetic_atom": -0.2}, {"order": "parallel spins", "energy_meV_per_magnetic_atom": 0}]}, "ground_state": {"method": "r²SCAN+U+rVV10", "program": "dft", "energy_above_hull_meV_per_atom": 76}, "notes_on_the_results": {"notes": ["By their coarse meshes of k-points, the list's energies can be several meV off.", "The lowest orders that were compared lie within 1 meV per magnetic atom of each other, so in this method the crystal would order only below about 10 K, if at all, unless other pairs of spins couple more strongly.", "The crystal's relaxation began in space group P-31c with 16 atoms in the primitive cell, and didn't keep that symmetry.", "The magnetic order is undecided, since the lowest states are too close to rank with confidence. One of them has a net moment of 4.0 μB per formula unit, and the values are for another. Spins are opposed in all of the Fe–Fe pairs at 5.97 Å and in none at 6.58 Å. The spins form alternating (001) layers, 6.0 Å apart.", "This is the lowest state found from 15 collinear starts. The list's distances and energies, per Fe, are from rougher runs with fewer k-points, on the structure relaxed from parallel spins. With the full k-points, and relaxed only where that promised a gain, this state lies 0.4 meV per Fe below parallel spins. Relaxing this order promised next to no gain, so its structure is the one to which the parallel start relaxed. The gap depends on the order: in r²SCAN+U+rVV10 and on the same k-points, another state, with a net moment of 4.0 μB per formula unit, has a gap that is 0.05 eV narrower. The list leaves out further states, from −0.2 up.", "The electrons with a U may settle in several states, and this is the lowest that a search found in this cell. The orbitals with a U have less symmetry than the starting structure, and the atoms were free to follow. A run that starts from free atoms' orbitals, with high parallel spins, ends instead in another insulating state. That lies 4 meV per atom above the lowest state that a search of the orbitals finds, with both on a starting guess that a learned potential had relaxed and DFT hadn't."]}}